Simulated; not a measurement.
{"formula": "Ni3Zn7", "space_group": "C2/m", "property": "Bader charges", "method": {"name": "r²SCAN, with Bader's analysis of the density", "program": "our DFT code", "known_error": "In our tests on over 100 crystals, our DFT code's and VASP's mean charges of an element differed by 0.01 e in the median, and by about 0.3 e at most, in perchlorates, where our DFT code's match a calculation with all the electrons."}, "notes": ["A Bader charge is not an oxidation state: in a salt it's usually smaller, and in an alloy it also counts how the atoms share the space.", "Our own script averages the atoms' charges, and gives any maximum of the density on a bond between two like atoms of a non-metal or metalloid to those atoms.", "Electrons between the atoms, as in an electride, count as an atom's unless the density has a maximum there."], "values": {"mean_charges_e": {"Ni": -0.29, "Zn": 0.12}, "mean_basin_volumes_Å3": {"Ni": 12.8, "Zn": 12.2}}, "structure": {"cell": {"a": 13.255, "b": 3.74, "c": 5.14, "beta": 103.44}, "sites": [["Ni", "2a", 0, 0, 0], ["Ni", "4i", 0.1945, 0, 0.6095], ["Zn", "2c", 0, 0, 0.5], ["Zn", "4i", 0.2023, 0, 0.1213], ["Zn", "4i", 0.3924, 0, 0.6856], ["Zn", "4i", 0.4013, 0, 0.1891]], "relaxed_in": "r²SCAN", "starting_structure": "a calculated one from the Alexandria database"}, "ground_state": {"method": "r²SCAN", "program": "our DFT code", "energy_above_hull_meV_per_atom": 38, "magnetic_order": "none"}, "run_times": {"this_property": ["Our DFT code, r²SCAN single point with Bader charges (10 atoms, 768 k-points): 21 s on 16 vCPUs (AMD EPYC)."]}}